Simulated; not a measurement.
{"formula": "Zr2O(AsO4)2", "space_group": "Cmce", "property": "lattice thermal conductivity", "of": {"temperature_K": 600}, "method": {"name": "the phonons' Boltzmann equation with three-phonon, four-phonon and isotope scattering, and wave-like tunnelling between branches, on forces from r²SCAN", "program": "The DFT code, phono3py 4.13 and FourPhonon 1.3, with our own scripts for the force constants", "known_error": "In our test of r²SCAN near 300 K on 7 crystals with such strongly damped phonons, it was typically a factor of 1.4 from the measured value, and mostly too low."}, "notes": ["The crystal is taken as perfectly ordered, and any mixing of its elements on one kind of site, as in a solid solution, would usually lower the conductivity, and greatly if their masses differ widely.", "The conductivity is a mean over directions, for the perfect lattice as it is at 0 K, whether or not that survives to this temperature.", "The force constants were fitted to the forces in 54 randomly displaced supercells, with Born charges found by perturbation theory with r²SCAN.", "The strongest bonds set the cubic forces' share, which says little of a loosely held atom.", "The carriers' medians are weighted by the heat that each mode carries, and that of the free path needn't be the product of the other two. These medians follow whichever modes still carry the heat, so more scattering can raise them.", "Branches are counted from the lowest at each wavevector.", "The phonons' mesh has 210 wavevectors, and a listed mode's share of the heat is that of all its equivalent wavevectors together. The modes nearest Γ also stand for the longer waves that the mesh misses, so their shares, and those of the lowest frequencies, depend on the mesh. The four-phonon rates are sampled at random, so the lifetime and share of a mode that is scattered mostly that way can be far off.", "Tunnelling between branches is in the conductivity, and is left out of the shares of the heat and of the medians.", "An element's sites are numbered in the order in which the structure lists them.", "Wavevectors q are in the reciprocal axes of the conventional cell.", "The remaining notes are on the crystal's structure and ground state.", "The gap in r²SCAN is typically 20 to 30% too narrow, by our tests."], "caution": "Some of these results are doubtful; see the notes after them.", "structure": {"cell": {"a": 6.774, "b": 8.989, "c": 12.305}, "sites": [["Zr", "8f", 0, 0.2017, 0.0574], ["As", "8f", 0, 0.1012, 0.3503], ["O", "4a", 0, 0, 0], ["O", "8f", 0, 0.0777, 0.6198], ["O", "8f", 0, 0.1259, 0.2173], ["O", "16g", 0.1808, 0.1968, 0.4174]], "relaxed_in": "r²SCAN", "starting_structure": "a guess, made by putting other elements into another crystal's structure, and relaxing or resizing it with learned potentials"}, "values": {"conductivity_W_per_m_K": 2.0, "conductivity_by_axis_W_per_m_K": {"a": 1.9, "b": 2.1, "c": 1.8}, "isotopically_pure_conductivity_W_per_m_K": 2.0, "conductivity_in_100_nm_grains_W_per_m_K": 1.9, "conductivity_by_axis_within_one_100_nm_grain_W_per_m_K": {"a": 1.7, "b": 2.0, "c": 1.8}, "frequency_below_which_heat_is_carried_in_100_nm_grains_cm-1": {"50%": 91, "90%": 423}, "percent_of_heat_by_the_lowest_three_branches_in_100_nm_grains": 39, "lattice_thermal_diffusivity_mm2_per_s": 0.76, "isochoric_heat_capacity_MJ_per_m3_K": 2.59, "heat_carriers": {"median_free_path_nm": 2.5, "median_speed_km_per_s": 2.8, "median_lifetime_ps": 0.89, "percent_of_heat_capacity_that_carries_half_the_heat": 1.9}, "frequency_below_which_heat_is_carried_cm-1": {"50%": 84, "90%": 394}, "percent_of_heat_by_frequency_cm-1": {"0 to 100": 59, "100 to 200": 20, "200 to 300": 8, "300 to 400": 4, "400 to 500": 2, "500 to 600": 1, "600 to 700": 0, "700 to 800": 3, "over 800": 4}, "percent_of_heat_by_branch": {"1": 23, "2": 17, "3": 4, "4": 3, "5": 7, "6": 3, "7 to 78": 43}, "modes_that_carry_the_most_heat": [{"branch": 1, "at": "q = (1/7, 0, 0)", "equivalent_wavevectors": 2, "frequency_cm-1": 21, "speed_km_per_s": 2.9, "lifetime_ps": 46, "percent_of_heat": 6.0}, {"branch": 1, "at": "q = (1/7, 1/5, 0)", "equivalent_wavevectors": 4, "frequency_cm-1": 33, "speed_km_per_s": 3.2, "lifetime_ps": 9.7, "percent_of_heat": 2.9}, {"branch": 5, "at": "q = (0, 1/5, 0)", "equivalent_wavevectors": 2, "frequency_cm-1": 58, "speed_km_per_s": 7.4, "lifetime_ps": 2.7, "percent_of_heat": 2.5}, {"branch": 2, "at": "q = (1/7, 2/5, 0)", "equivalent_wavevectors": 4, "frequency_cm-1": 60, "speed_km_per_s": 5.1, "lifetime_ps": 3.8, "percent_of_heat": 2.4}, {"branch": 7, "at": "q = (1/7, 1/5, 1/3)", "equivalent_wavevectors": 8, "frequency_cm-1": 92, "speed_km_per_s": 6.0, "lifetime_ps": 1.0, "percent_of_heat": 2.1}, {"branch": 1, "at": "q = (1/7, 0, 1/3)", "equivalent_wavevectors": 4, "frequency_cm-1": 36, "speed_km_per_s": 3.1, "lifetime_ps": 5.0, "percent_of_heat": 1.6}, {"branch": 1, "at": "q = (0, 1/5, 0)", "equivalent_wavevectors": 2, "frequency_cm-1": 20, "speed_km_per_s": 2.5, "lifetime_ps": 15, "percent_of_heat": 1.6}, {"branch": 7, "at": "q = (0, 1/5, 1/3)", "equivalent_wavevectors": 4, "frequency_cm-1": 85, "speed_km_per_s": 6.3, "lifetime_ps": 1.1, "percent_of_heat": 1.5}], "heat_capacity_weighted_anharmonic_linewidth_percent_of_frequency": 6.7, "that_linewidth_without_four_phonon_scattering_percent": 4.3, "cubic_forces_at_classical_thermal_displacements_percent_of_harmonic": 20, "four_phonon_percent_of_heat_carrying_phonons_scattering": 37, "tunnelling_percent_of_conductivity": 45}, "ground_state": {"method": "r²SCAN", "program": "dft", "energy_above_hull_meV_per_atom": 8, "magnetic_order": "none"}, "notes_on_the_results": {"notes": ["The conductivity would be 45% higher without four-phonon scattering, and 1% lower in the relaxation-time approximation.", "Our own correction for the longest sound waves, which phono3py's mesh samples poorly, gives 6% of the conductivity.", "The grains' walls are taken to scatter every phonon. The conductivity in grains includes 0.89 W/(m K) of tunnelling, which was calculated again with the walls' scattering added to the modes' widths. The values by axis within one grain include tunnelling.", "Tunnelling isn't calculated again for the mean values without four-phonon scattering and with one isotope of each element, but is held at 0.89 W/(m K).", "By the fitted force constants, the lowest optical mode at Γ is 37 cm⁻¹, with 77% of its kinetic energy on O (41% on O2 and 30% on O4) and 17% on As; and the lowest mode of the waves that double the cell, at q = (0, 0, 1/2), is 35 cm⁻¹, moving the atoms mostly along a, with 58% of its kinetic energy on O (35% on O2 and 21% on O4), 28% on As and 14% on Zr. Under 40 cm⁻¹ the fit can be off by tens of cm⁻¹, and can hide a weak instability. A mode can be low because its atoms are heavy, so these shares needn't show which atom is held most loosely.", "At 600 K its phonons are strongly damped. Heat then also shifts their frequencies, which is left out, and can change the value by a third or more.", "A separate calculation of its harmonic spectrum, by frozen waves, found no imaginary mode at its own wavevectors.", "The remaining notes are on the crystal's structure and ground state.", "The crystal lies 8 meV per atom above another structure of this formula, one built by analogy with a form of Zr₂P₂O₉, in space group C2/m."]}, "run_times": {"this_property": ["Drawing of randomly displaced supercells: 2 s on 4 vCPUs (Intel Xeon).", "r²SCAN single point, 56 runs: from 7 s (78 atoms, 3 k-points) to 32 s (130 atoms, 6 k-points) on 16 vCPUs, summing to 14 min.", "r²SCAN single point, 2 runs (78 atoms, 2 k-points): 21 s each on 4 vCPUs (AMD EPYC).", "r²SCAN DFPT permittivity and Born charges with their ground state (26 atoms, 32 k-points, further k-points of its own for the field's response): 24 s on 16 vCPUs (AMD EPYC).", "phono3py and FourPhonon, phonon Boltzmann transport with three-phonon scattering and randomly sampled four-phonon processes, after a fit of force constants to given forces (26 atoms, 210 three-phonon q-points): 4.0 min on 16 vCPUs (AMD EPYC).", "Together these used 4.9 vCPU-hours."]}}